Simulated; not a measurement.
{"material": "amorphous B₀.₉Dy₀.₁O₁.₅ on 4H-SiC", "family": "amorphous insulators on GaN and silicon carbide", "design": {"channel": "4H-SiC", "host": "B", "guest": "Dy", "share": 0.1, "nitrogen": 0}, "what": "one periodic stack of amorphous B₀.₉Dy₀.₁O₁.₅ and 4H-SiC(0001), with two interfaces", "formula": "Dy5B43C120H24O84Si120", "method": "Quenched from the melt with the learned potential PET-MAD, and partly relaxed in r²SCAN (our DFT code) with the channel's inner planes held. The barriers use this stack's line-up, HSE06 edges for the channel, and dielectric-dependent PBE0 edges for the vibrating glass. The channel is two mirrored halves, whose backs are capped with hydrogen and face each other across a gap.", "check_against_measurements": {"summary": "Barriers for holes were compared with 18 photoemission values from three groups, mostly of simple oxides on GaN. A change of insulator within one group's values was 0.63 eV off, against 1.03 eV for predicting no change, but among the metal oxides alone it was hardly better than predicting no change. Barriers for electrons failed the same check (1.6 eV off, no better than no change), and oxynitrides, the interface's own dipole and the other properties are unchecked.", "properties": {"barrier for holes": {"bar": "missed, with an error in a change of 0.63 eV, where 0.5 was allowed and predicting no change gives 1.03", "least_change_taken_as_resolved": "0.65 eV"}}, "failed": {"barrier for electrons": "an error in a change of 1.63 eV, against a bar of 0.50 and 1.60 for predicting no change"}}, "known_limit": "Against 12 measured cases on GaN and SiC, ten of this method's conduction edges were within about 0.8 eV, as often high as low. MgO's was about 3 eV too low, and that of an oxide of Al and Ti 1.5 eV too high. So a change in the barrier for electrons between insulators was no better than predicting none. Where our DFT code holds a lanthanide's 4f shell in the core, it uses pslibrary's PAW files with an added f projector. That projector was set by agreement with VASP, so a repeat in VASP isn't wholly independent.", "caveats": ["The learned potential treated Dy as Y. DFT has Dy with its 4f shell in the core, so the edges leave out any 4f levels.", "By our own rule, a cell is partly crystallised if its cations' strongest Bragg peak is over half a perfect crystal's. Glassy ones have 0.15 to 0.4 of it, and some lie between.", "The hybrid's gaps of these glasses can miss those of real films by about 2 eV either way. Silica's is 9.9 eV against a measured 8.9 (Afanas'ev and Stesmans, 2000), and MgO's barriers on GaN are 2.3 eV for holes and 0.1 for electrons, against a measured 1.2 and 2.8 (Supardan and colleagues, 2019)."], "quench_ps": 13.8, "partly_crystallised": false, "strongest_bragg_peak_of_the_cations": 0.11, "barriers_ev": {"electrons": 3.641, "holes": 2.474}, "r2scan_gap_at_one_k_point_ev": 2.844, "largest_force_left_ev_angstrom": 0.305, "structure_from_learned_potential": {"lattice_angstrom": [[9.228, 5.328, 0.0], [-9.228, 5.328, 0.0], [0.0, 0.0, 47.496]], "sites_fractional": [["Si", 0.9967, 0.4969, 0.5777], ["Si", 0.1681, 0.8313, 0.5769], ["Si", 0.9988, 0.0028, 0.5772], ["Si", 0.1689, 0.3372, 0.5775], ["Si", 0.3303, 0.6722, 0.5766], ["Si", 0.3324, 0.166, 0.5769], ["Si", 0.4973, 0.4985, 0.5752], ["Si", 0.6655, 0.8358, 0.5749], ["Si", 0.5019, 0.007, 0.5758], ["Si", 0.6644, 0.3288, 0.5758], ["Si", 0.826, 0.6654, 0.5791], ["Si", 0.8276, 0.1579, 0.5758], ["C", 0.1615, 0.6633, 0.5633], ["C", 0.3317, 0.9999, 0.5635], ["C", 0.1668, 0.1689, 0.5644], ["C", 0.332, 0.5045, 0.5639], ["C", 0.4979, 0.8367, 0.5636], ["C", 0.4985, 0.3316, 0.5632], ["C", 0.6643, 0.6672, 0.5636], ["C", 0.8338, 0.998, 0.562], ["C", 0.6679, 0.1669, 0.5618], ["C", 0.8311, 0.5006, 0.5652], ["C", 0.9986, 0.8327, 0.5661], ["C", 0.9971, 0.3299, 0.565], ["Si", 0.1654, 0.6657, 0.5238], ["Si", 0.333, 0.0, 0.5238], ["Si", 0.1666, 0.1671, 0.5242], ["Si", 0.3328, 0.501, 0.5239], ["Si", 0.4994, 0.834, 0.5238], ["Si", 0.4995, 0.3325, 0.5237], ["Si", 0.6667, 0.6668, 0.5239], ["Si", 0.8338, 0.9998, 0.5232], ["Si", 0.6669, 0.1665, 0.5231], ["Si", 0.8332, 0.5006, 0.5245], ["Si", 0.9994, 0.8329, 0.5248], ["Si", 0.9995, 0.3328, 0.5244], ["C", 0.1667, 0.5, 0.5108], ["C", 0.3333, 0.8333, 0.5108], ["C", 0.1667, 1.0, 0.5108], ["C", 0.3333, 0.3333, 0.5108], ["C", 0.5, 0.6667, 0.5108], ["C", 0.5, 0.1667, 0.5108], ["C", 0.6667, 0.5, 0.5108], ["C", 0.8333, 0.8333, 0.5108], ["C", 0.6667, 1.0, 0.5108], ["C", 0.8333, 0.3333, 0.5108], ["C", 0.0, 0.6667, 0.5108], ["C", 0.0, 0.1667, 0.5108], ["Si", 0.1667, 0.5, 0.471], ["Si", 0.3333, 0.8333, 0.471], ["Si", 0.1667, 1.0, 0.471], ["Si", 0.3333, 0.3333, 0.471], ["Si", 0.5, 0.6667, 0.471], ["Si", 0.5, 0.1667, 0.471], ["Si", 0.6667, 0.5, 0.471], ["Si", 0.8333, 0.8333, 0.471], ["Si", 0.6667, 1.0, 0.471], ["Si", 0.8333, 0.3333, 0.471], ["Si", 0.0, 0.6667, 0.471], ["Si", 0.0, 0.1667, 0.471], ["C", 0.1667, 0.6667, 0.4577], ["C", 0.3333, 0.0, 0.4577], ["C", 0.1667, 0.1667, 0.4577], ["C", 0.3333, 0.5, 0.4577], ["C", 0.5, 0.8333, 0.4577], ["C", 0.5, 0.3333, 0.4577], ["C", 0.6667, 0.6667, 0.4577], ["C", 0.8333, 0.0, 0.4577], ["C", 0.6667, 0.1667, 0.4577], ["C", 0.8333, 0.5, 0.4577], ["C", 0.0, 0.8333, 0.4577], ["C", 0.0, 0.3333, 0.4577], ["Si", 0.1667, 0.6667, 0.4179], ["Si", 0.3333, 0.0, 0.4179], ["Si", 0.1667, 0.1667, 0.4179], ["Si", 0.3333, 0.5, 0.4179], ["Si", 0.5, 0.8333, 0.4179], ["Si", 0.5, 0.3333, 0.4179], ["Si", 0.6667, 0.6667, 0.4179], ["Si", 0.8333, 0.0, 0.4179], ["Si", 0.6667, 0.1667, 0.4179], ["Si", 0.8333, 0.5, 0.4179], ["Si", 0.0, 0.8333, 0.4179], ["Si", 0.0, 0.3333, 0.4179], ["C", 1.0, 0.5, 0.4048], ["C", 0.1667, 0.8333, 0.4048], ["C", 0.0, 0.0, 0.4048], ["C", 0.1667, 0.3333, 0.4048], ["C", 0.3333, 0.6667, 0.4048], ["C", 0.3333, 0.1667, 0.4048], ["C", 0.5, 0.5, 0.4048], ["C", 0.6667, 0.8333, 0.4048], ["C", 0.5, 1.0, 0.4048], ["C", 0.6667, 0.3333, 0.4048], ["C", 0.8333, 0.6667, 0.4048], ["C", 0.8333, 0.1667, 0.4048], ["Si", 1.0, 0.5, 0.3649], ["Si", 0.1667, 0.8333, 0.3649], ["Si", 0.0, 0.0, 0.3649], ["Si", 0.1667, 0.3333, 0.3649], ["Si", 0.3333, 0.6667, 0.3649], ["Si", 0.3333, 0.1667, 0.3649], ["Si", 0.5, 0.5, 0.3649], ["Si", 0.6667, 0.8333, 0.3649], ["Si", 0.5, 1.0, 0.3649], ["Si", 0.6667, 0.3333, 0.3649], ["Si", 0.8333, 0.6667, 0.3649], ["Si", 0.8333, 0.1667, 0.3649], ["C", 0.1667, 0.6667, 0.3517], ["C", 0.3333, 0.0, 0.3517], ["C", 0.1667, 0.1667, 0.3517], ["C", 0.3333, 0.5, 0.3517], ["C", 0.5, 0.8333, 0.3517], ["C", 0.5, 0.3333, 0.3517], ["C", 0.6667, 0.6667, 0.3517], ["C", 0.8333, 0.0, 0.3517], ["C", 0.6667, 0.1667, 0.3517], ["C", 0.8333, 0.5, 0.3517], ["C", 0.0, 0.8333, 0.3517], ["C", 0.0, 0.3333, 0.3517], ["H", 0.1667, 0.6667, 0.3291], ["H", 0.3333, 0.0, 0.3291], ["H", 0.1667, 0.1667, 0.3291], ["H", 0.3333, 0.5, 0.3291], ["H", 0.5, 0.8333, 0.3291], ["H", 0.5, 0.3333, 0.3291], ["H", 0.6667, 0.6667, 0.3291], ["H", 0.8333, 0.0, 0.3291], ["H", 0.6667, 0.1667, 0.3291], ["H", 0.8333, 0.5, 0.3291], ["H", 0.0, 0.8333, 0.3291], ["H", 0.0, 0.3333, 0.3291], ["Si", 0.0042, 0.5038, 0.0009], ["Si", 0.1684, 0.8387, 0.001], ["Si", 0.9933, 0.9985, 0.0004], ["Si", 0.1693, 0.3308, 0.9983], ["Si", 0.3269, 0.664, 0.0002], ["Si", 0.3307, 0.161, 1.0], ["Si", 0.5017, 0.5101, 0.9978], ["Si", 0.6705, 0.8364, 0.0014], ["Si", 0.501, 0.9977, 0.9992], ["Si", 0.6732, 0.3299, 0.9979], ["Si", 0.8337, 0.6636, 0.9979], ["Si", 0.8328, 0.1704, 0.0011], ["C", 0.1664, 0.671, 0.014], ["C", 0.3364, 0.0006, 0.0139], ["C", 0.1649, 0.1632, 0.0127], ["C", 0.3324, 0.4998, 0.0127], ["C", 0.4984, 0.8293, 0.0123], ["C", 0.5022, 0.3354, 0.0089], ["C", 0.6699, 0.6684, 0.0128], ["C", 0.8333, 0.0042, 0.0143], ["C", 0.6649, 0.1653, 0.0136], ["C", 0.8339, 0.4979, 0.0124], ["C", 0.9982, 0.8334, 0.0126], ["C", 0.0034, 0.3354, 0.0126], ["Si", 0.1666, 0.6676, 0.0535], ["Si", 0.334, 0.0003, 0.0533], ["Si", 0.1661, 0.1659, 0.0528], ["Si", 0.3333, 0.5, 0.0526], ["Si", 0.4995, 0.8324, 0.0528], ["Si", 0.5008, 0.334, 0.0517], ["Si", 0.6671, 0.6667, 0.0527], ["Si", 0.8335, 0.001, 0.0536], ["Si", 0.6661, 0.1667, 0.0531], ["Si", 0.8331, 0.4993, 0.0526], ["Si", 0.9993, 0.8332, 0.0528], ["Si", 0.0008, 0.3337, 0.0528], ["C", 0.1667, 0.5, 0.0662], ["C", 0.3333, 0.8333, 0.0662], ["C", 0.1667, 1.0, 0.0662], ["C", 0.3333, 0.3333, 0.0662], ["C", 0.5, 0.6667, 0.0662], ["C", 0.5, 0.1667, 0.0662], ["C", 0.6667, 0.5, 0.0662], ["C", 0.8333, 0.8333, 0.0662], ["C", 0.6667, 1.0, 0.0662], ["C", 0.8333, 0.3333, 0.0662], ["C", 0.0, 0.6667, 0.0662], ["C", 0.0, 0.1667, 0.0662], ["Si", 0.1667, 0.5, 0.106], ["Si", 0.3333, 0.8333, 0.106], ["Si", 0.1667, 1.0, 0.106], ["Si", 0.3333, 0.3333, 0.106], ["Si", 0.5, 0.6667, 0.106], ["Si", 0.5, 0.1667, 0.106], ["Si", 0.6667, 0.5, 0.106], ["Si", 0.8333, 0.8333, 0.106], ["Si", 0.6667, 1.0, 0.106], ["Si", 0.8333, 0.3333, 0.106], ["Si", 0.0, 0.6667, 0.106], ["Si", 0.0, 0.1667, 0.106], ["C", 0.1667, 0.6667, 0.1193], ["C", 0.3333, 0.0, 0.1193], ["C", 0.1667, 0.1667, 0.1193], ["C", 0.3333, 0.5, 0.1193], ["C", 0.5, 0.8333, 0.1193], ["C", 0.5, 0.3333, 0.1193], ["C", 0.6667, 0.6667, 0.1193], ["C", 0.8333, 0.0, 0.1193], ["C", 0.6667, 0.1667, 0.1193], ["C", 0.8333, 0.5, 0.1193], ["C", 0.0, 0.8333, 0.1193], ["C", 0.0, 0.3333, 0.1193], ["Si", 0.1667, 0.6667, 0.159], ["Si", 0.3333, 0.0, 0.159], ["Si", 0.1667, 0.1667, 0.159], ["Si", 0.3333, 0.5, 0.159], ["Si", 0.5, 0.8333, 0.159], ["Si", 0.5, 0.3333, 0.159], ["Si", 0.6667, 0.6667, 0.159], ["Si", 0.8333, 0.0, 0.159], ["Si", 0.6667, 0.1667, 0.159], ["Si", 0.8333, 0.5, 0.159], ["Si", 0.0, 0.8333, 0.159], ["Si", 0.0, 0.3333, 0.159], ["C", 1.0, 0.5, 0.1722], ["C", 0.1667, 0.8333, 0.1722], ["C", 0.0, 0.0, 0.1722], ["C", 0.1667, 0.3333, 0.1722], ["C", 0.3333, 0.6667, 0.1722], ["C", 0.3333, 0.1667, 0.1722], ["C", 0.5, 0.5, 0.1722], ["C", 0.6667, 0.8333, 0.1722], ["C", 0.5, 1.0, 0.1722], ["C", 0.6667, 0.3333, 0.1722], ["C", 0.8333, 0.6667, 0.1722], ["C", 0.8333, 0.1667, 0.1722], ["Si", 1.0, 0.5, 0.212], ["Si", 0.1667, 0.8333, 0.212], ["Si", 0.0, 0.0, 0.212], ["Si", 0.1667, 0.3333, 0.212], ["Si", 0.3333, 0.6667, 0.212], ["Si", 0.3333, 0.1667, 0.212], ["Si", 0.5, 0.5, 0.212], ["Si", 0.6667, 0.8333, 0.212], ["Si", 0.5, 1.0, 0.212], ["Si", 0.6667, 0.3333, 0.212], ["Si", 0.8333, 0.6667, 0.212], ["Si", 0.8333, 0.1667, 0.212], ["C", 0.1667, 0.6667, 0.2253], ["C", 0.3333, 0.0, 0.2253], ["C", 0.1667, 0.1667, 0.2253], ["C", 0.3333, 0.5, 0.2253], ["C", 0.5, 0.8333, 0.2253], ["C", 0.5, 0.3333, 0.2253], ["C", 0.6667, 0.6667, 0.2253], ["C", 0.8333, 0.0, 0.2253], ["C", 0.6667, 0.1667, 0.2253], ["C", 0.8333, 0.5, 0.2253], ["C", 0.0, 0.8333, 0.2253], ["C", 0.0, 0.3333, 0.2253], ["H", 0.1667, 0.6667, 0.2479], ["H", 0.3333, 0.0, 0.2479], ["H", 0.1667, 0.1667, 0.2479], ["H", 0.3333, 0.5, 0.2479], ["H", 0.5, 0.8333, 0.2479], ["H", 0.5, 0.3333, 0.2479], ["H", 0.6667, 0.6667, 0.2479], ["H", 0.8333, 0.0, 0.2479], ["H", 0.6667, 0.1667, 0.2479], ["H", 0.8333, 0.5, 0.2479], ["H", 0.0, 0.8333, 0.2479], ["H", 0.0, 0.3333, 0.2479], ["B", 0.4638, 0.965, 0.7553], ["B", 0.4811, 0.4155, 0.7414], ["B", 0.5417, 0.3834, 0.9109], ["O", 0.7786, 0.3088, 0.7684], ["O", 0.1209, 0.4487, 0.6499], ["O", 0.055, 0.7689, 0.6662], ["O", 0.9762, 0.898, 0.6972], ["O", 0.945, 0.989, 0.74], ["O", 0.9538, 0.7686, 0.7394], ["O", 0.726, 0.1899, 0.9231], ["O", 0.6105, 0.2724, 0.8357], ["O", 0.8022, 0.6576, 0.6131], ["O", 0.2437, 0.8281, 0.7001], ["B", 0.6877, 0.1824, 0.7544], ["B", 0.1891, 0.7956, 0.6736], ["B", 0.9039, 0.0557, 0.9048], ["B", 0.0816, 0.4409, 0.9102], ["O", 0.8799, 0.1489, 0.8909], ["O", 0.8482, 0.7821, 0.6569], ["O", 0.5191, 0.1799, 0.6964], ["B", 0.8163, 0.5733, 0.8333], ["O", 0.7558, 0.1367, 0.7366], ["B", 0.7553, 0.6791, 0.639], ["O", 0.9712, 0.7899, 0.9088], ["B", 0.2477, 0.0307, 0.8082], ["O", 0.5055, 0.5462, 0.9646], ["O", 0.6829, 0.4545, 0.9081], ["O", 0.3242, 0.8922, 0.746], ["B", 0.3764, 0.5673, 0.7513], ["O", 0.3946, 0.1087, 0.814], ["O", 0.1791, 0.8801, 0.811], ["O", 0.5403, 0.1133, 0.7577], ["O", 0.1495, 0.5829, 0.9232], ["O", 0.6574, 0.3005, 0.6098], ["B", 0.2237, 0.4294, 0.6362], ["B", 0.8274, 0.9394, 0.9531], ["B", 0.2895, 0.1121, 0.6376], ["O", 0.1823, 0.3483, 0.6117], ["O", 0.4603, 0.449, 0.9195], ["O", 0.9374, 0.3952, 0.9047], ["O", 0.8304, 0.4722, 0.8478], ["B", 0.7275, 0.3278, 0.8534], ["O", 0.8239, 0.1762, 0.9664], ["O", 0.6977, 0.8634, 0.9669], ["O", 0.6155, 0.6009, 0.6491], ["O", 0.6707, 0.8552, 0.6091], ["B", 0.958, 0.8849, 0.7267], ["O", 0.5326, 0.8872, 0.7599], ["O", 0.1644, 0.0962, 0.6476], ["O", 0.4437, 0.2358, 0.9065], ["O", 0.1768, 0.8603, 0.9659], ["B", 0.5008, 0.1458, 0.6688], ["B", 0.0096, 0.4602, 0.6394], ["O", 0.1916, 0.826, 0.6111], ["O", 0.4772, 0.6736, 0.7339], ["O", 0.3758, 0.4421, 0.7531], ["O", 0.357, 0.4838, 0.6483], ["O", 0.1744, 0.0915, 0.7991], ["O", 0.9579, 0.2455, 0.7825], ["O", 0.8027, 0.6879, 0.8433], ["O", 0.0279, 0.522, 0.9658], ["O", 0.7198, 0.9778, 0.6515], ["B", 0.1828, 0.5678, 0.8363], ["O", 0.3389, 0.1621, 0.611], ["O", 0.1856, 0.0021, 0.9258], ["O", 0.4471, 0.0077, 0.9037], ["O", 0.8047, 0.9659, 0.9256], ["O", 0.8, 0.1206, 0.6098], ["Dy", 0.8397, 0.5584, 0.7551], ["B", 0.2251, 0.9897, 0.9527], ["B", 0.5982, 0.1701, 0.6236], ["Dy", 0.9753, 0.0524, 0.7823], ["O", 0.1268, 0.6705, 0.7861], ["O", 0.2927, 0.6538, 0.9656], ["B", 0.4971, 0.5757, 0.9361], ["O", 0.4252, 0.3096, 0.7208], ["B", 0.1628, 0.586, 0.9519], ["O", 0.9728, 0.1292, 0.6543], ["O", 0.019, 0.4698, 0.7586], ["O", 0.8285, 0.606, 0.8038], ["O", 0.6169, 0.1778, 0.6521], ["O", 0.3044, 0.126, 0.9652], ["O", 0.7376, 0.245, 0.8737], ["O", 0.3208, 0.6927, 0.611], ["O", 0.9621, 0.9902, 0.9651], ["O", 0.0264, 0.0424, 0.9017], ["O", 0.1436, 0.4403, 0.8401], ["B", 0.26, 0.7637, 0.6255], ["O", 0.5042, 0.9943, 0.9655], ["B", 0.4401, 0.1154, 0.8914], ["B", 0.0398, 0.0804, 0.6371], ["O", 0.1512, 0.3699, 0.9069], ["B", 0.5493, 0.8189, 0.7366], ["B", 0.4693, 0.1625, 0.8381], ["O", 0.2243, 0.7054, 0.8323], ["B", 0.8397, 0.069, 0.6669], ["O", 0.9019, 0.4465, 0.658], ["B", 0.4102, 0.1835, 0.7128], ["B", 0.8815, 0.4577, 0.6845], ["B", 0.7305, 0.9849, 0.6232], ["B", 0.7406, 0.0442, 0.7153], ["O", 0.8288, 0.8431, 0.8017], ["O", 0.3653, 0.0831, 0.6569], ["O", 0.7028, 0.3171, 0.9633], ["O", 0.6187, 0.4839, 0.749], ["B", 0.4873, 0.5237, 0.6356], ["O", 0.8348, 0.6526, 0.9644], ["O", 0.5082, 0.6937, 0.9252], ["Dy", 0.89, 0.5763, 0.9264], ["O", 0.2798, 0.5923, 0.766], ["Dy", 0.5519, 0.9179, 0.9277], ["Dy", 0.2354, 0.252, 0.9263], ["B", 0.9614, 0.8158, 0.6749], ["B", 0.2793, 0.9252, 0.7214], ["B", 0.1487, 0.5751, 0.7705], ["O", 0.8306, 0.1099, 0.6932], ["O", 0.5182, 0.0365, 0.6102], ["B", 0.0506, 0.9289, 0.9117], ["O", 0.9963, 0.4916, 0.6122], ["O", 0.64, 0.8996, 0.715], ["B", 0.8194, 0.7332, 0.8149], ["O", 0.2869, 0.0562, 0.7186], ["O", 0.2675, 0.7675, 0.6539], ["O", 0.9893, 0.0144, 0.6113], ["O", 0.8559, 0.474, 0.709], ["O", 0.179, 0.323, 0.9648], ["B", 0.8221, 0.2456, 0.897], ["B", 0.1818, 0.7577, 0.8092], ["B", 0.7497, 0.2285, 0.9507], ["O", 0.4038, 0.1119, 0.8635], ["O", 0.4889, 0.4834, 0.6087], ["B", 0.9239, 0.3339, 0.7706]]}, "structure_after_r2scan": {"lattice_angstrom": [[9.228, 5.328, 0.0], [-9.228, 5.328, 0.0], [0.0, 0.0, 47.496]], "sites_fractional": [["Si", 0.9964, 0.4957, 0.5783], ["Si", 0.1694, 0.8304, 0.5771], ["Si", 0.999, 0.0003, 0.5773], ["Si", 0.1689, 0.3353, 0.5777], ["Si", 0.3312, 0.6704, 0.5764], ["Si", 0.3325, 0.1664, 0.5765], ["Si", 0.4978, 0.4985, 0.5753], ["Si", 0.6663, 0.8363, 0.5758], ["Si", 0.5019, 0.0062, 0.5761], ["Si", 0.6638, 0.3279, 0.5762], ["Si", 0.826, 0.6636, 0.579], ["Si", 0.8291, 0.1582, 0.5764], ["C", 0.1614, 0.6618, 0.5635], ["C", 0.3321, 0.9996, 0.5636], ["C", 0.166, 0.1674, 0.5643], ["C", 0.332, 0.5028, 0.5638], ["C", 0.4987, 0.8361, 0.5638], ["C", 0.4992, 0.332, 0.5632], ["C", 0.6648, 0.6677, 0.5639], ["C", 0.8345, 0.9979, 0.5624], ["C", 0.6685, 0.1664, 0.5623], ["C", 0.8312, 0.4992, 0.5654], ["C", 0.999, 0.8309, 0.5662], ["C", 0.9979, 0.33, 0.5653], ["Si", 0.1651, 0.6653, 0.524], ["Si", 0.3331, 0.9999, 0.5239], ["Si", 0.1663, 0.1669, 0.5243], ["Si", 0.3327, 0.5006, 0.524], ["Si", 0.4997, 0.834, 0.5239], ["Si", 0.4999, 0.3327, 0.5237], ["Si", 0.6668, 0.6672, 0.5241], ["Si", 0.8337, 0.9997, 0.5235], ["Si", 0.667, 0.1664, 0.5234], ["Si", 0.8331, 0.5001, 0.5247], ["Si", 0.9996, 0.8325, 0.5249], ["Si", 0.9994, 0.3326, 0.5246], ["C", 0.1667, 0.5, 0.5108], ["C", 0.3333, 0.8333, 0.5108], ["C", 0.1667, 1.0, 0.5108], ["C", 0.3333, 0.3333, 0.5108], ["C", 0.5, 0.6667, 0.5108], ["C", 0.5, 0.1667, 0.5108], ["C", 0.6667, 0.5, 0.5108], ["C", 0.8333, 0.8333, 0.5108], ["C", 0.6667, 1.0, 0.5108], ["C", 0.8333, 0.3333, 0.5108], ["C", 0.0, 0.6667, 0.5108], ["C", 0.0, 0.1667, 0.5108], ["Si", 0.1667, 0.5, 0.471], ["Si", 0.3333, 0.8333, 0.471], ["Si", 0.1667, 1.0, 0.471], ["Si", 0.3333, 0.3333, 0.471], ["Si", 0.5, 0.6667, 0.471], ["Si", 0.5, 0.1667, 0.471], ["Si", 0.6667, 0.5, 0.471], ["Si", 0.8333, 0.8333, 0.471], ["Si", 0.6667, 1.0, 0.471], ["Si", 0.8333, 0.3333, 0.471], ["Si", 0.0, 0.6667, 0.471], ["Si", 0.0, 0.1667, 0.471], ["C", 0.1667, 0.6667, 0.4577], ["C", 0.3333, 0.0, 0.4577], ["C", 0.1667, 0.1667, 0.4577], ["C", 0.3333, 0.5, 0.4577], ["C", 0.5, 0.8333, 0.4577], ["C", 0.5, 0.3333, 0.4577], ["C", 0.6667, 0.6667, 0.4577], ["C", 0.8333, 0.0, 0.4577], ["C", 0.6667, 0.1667, 0.4577], ["C", 0.8333, 0.5, 0.4577], ["C", 0.0, 0.8333, 0.4577], ["C", 0.0, 0.3333, 0.4577], ["Si", 0.1667, 0.6667, 0.4179], ["Si", 0.3333, 0.0, 0.4179], ["Si", 0.1667, 0.1667, 0.4179], ["Si", 0.3333, 0.5, 0.4179], ["Si", 0.5, 0.8333, 0.4179], ["Si", 0.5, 0.3333, 0.4179], ["Si", 0.6667, 0.6667, 0.4179], ["Si", 0.8333, 0.0, 0.4179], ["Si", 0.6667, 0.1667, 0.4179], ["Si", 0.8333, 0.5, 0.4179], ["Si", 0.0, 0.8333, 0.4179], ["Si", 0.0, 0.3333, 0.4179], ["C", 1.0, 0.5, 0.4048], ["C", 0.1667, 0.8333, 0.4048], ["C", 0.0, 0.0, 0.4048], ["C", 0.1667, 0.3333, 0.4048], ["C", 0.3333, 0.6667, 0.4048], ["C", 0.3333, 0.1667, 0.4048], ["C", 0.5, 0.5, 0.4048], ["C", 0.6667, 0.8333, 0.4048], ["C", 0.5, 1.0, 0.4048], ["C", 0.6667, 0.3333, 0.4048], ["C", 0.8333, 0.6667, 0.4048], ["C", 0.8333, 0.1667, 0.4048], ["Si", 1.0, 0.5, 0.3649], ["Si", 0.1667, 0.8333, 0.3649], ["Si", 0.0, 0.0, 0.3649], ["Si", 0.1667, 0.3333, 0.3649], ["Si", 0.3333, 0.6667, 0.3649], ["Si", 0.3333, 0.1667, 0.3649], ["Si", 0.5, 0.5, 0.3649], ["Si", 0.6667, 0.8333, 0.3649], ["Si", 0.5, 1.0, 0.3649], ["Si", 0.6667, 0.3333, 0.3649], ["Si", 0.8333, 0.6667, 0.3649], ["Si", 0.8333, 0.1667, 0.3649], ["C", 0.1667, 0.6667, 0.3517], ["C", 0.3333, 0.0, 0.3517], ["C", 0.1667, 0.1667, 0.3517], ["C", 0.3333, 0.5, 0.3517], ["C", 0.5, 0.8333, 0.3517], ["C", 0.5, 0.3333, 0.3517], ["C", 0.6667, 0.6667, 0.3517], ["C", 0.8333, 0.0, 0.3517], ["C", 0.6667, 0.1667, 0.3517], ["C", 0.8333, 0.5, 0.3517], ["C", 0.0, 0.8333, 0.3517], ["C", 0.0, 0.3333, 0.3517], ["H", 0.1667, 0.6667, 0.3291], ["H", 0.3333, 0.0, 0.3291], ["H", 0.1667, 0.1667, 0.3291], ["H", 0.3333, 0.5, 0.3291], ["H", 0.5, 0.8333, 0.3291], ["H", 0.5, 0.3333, 0.3291], ["H", 0.6667, 0.6667, 0.3291], ["H", 0.8333, 0.0, 0.3291], ["H", 0.6667, 0.1667, 0.3291], ["H", 0.8333, 0.5, 0.3291], ["H", 0.0, 0.8333, 0.3291], ["H", 0.0, 0.3333, 0.3291], ["Si", 0.0036, 0.5038, 0.0011], ["Si", 0.1677, 0.8389, 0.0009], ["Si", 0.9922, 0.9981, 0.0005], ["Si", 0.1688, 0.3308, 0.9986], ["Si", 0.3269, 0.6643, 0.0003], ["Si", 0.3299, 0.1611, 0.9999], ["Si", 0.5009, 0.5091, 0.9981], ["Si", 0.6691, 0.8354, 0.0017], ["Si", 0.5008, 0.9983, 0.9997], ["Si", 0.6722, 0.3304, 0.9988], ["Si", 0.8328, 0.6636, 0.9985], ["Si", 0.8322, 0.1703, 0.0017], ["C", 0.1662, 0.6714, 0.014], ["C", 0.3357, 0.0007, 0.0139], ["C", 0.1641, 0.1629, 0.0128], ["C", 0.3321, 0.5, 0.0128], ["C", 0.4979, 0.8295, 0.0126], ["C", 0.501, 0.3351, 0.0093], ["C", 0.6688, 0.6677, 0.013], ["C", 0.8325, 0.0037, 0.0146], ["C", 0.6645, 0.1654, 0.0142], ["C", 0.8339, 0.4985, 0.0129], ["C", 0.9979, 0.8335, 0.0127], ["C", 0.0032, 0.3355, 0.0128], ["Si", 0.1666, 0.6678, 0.0534], ["Si", 0.3339, 0.0002, 0.0532], ["Si", 0.1658, 0.1656, 0.0527], ["Si", 0.3332, 0.5001, 0.0525], ["Si", 0.4993, 0.8321, 0.0528], ["Si", 0.5004, 0.3337, 0.0517], ["Si", 0.6669, 0.6665, 0.0527], ["Si", 0.8334, 0.0009, 0.0536], ["Si", 0.6659, 0.1665, 0.0533], ["Si", 0.8332, 0.4994, 0.0527], ["Si", 0.9993, 0.8332, 0.0527], ["Si", 0.0009, 0.3338, 0.0528], ["C", 0.1667, 0.5, 0.0662], ["C", 0.3333, 0.8333, 0.0662], ["C", 0.1667, 1.0, 0.0662], ["C", 0.3333, 0.3333, 0.0662], ["C", 0.5, 0.6667, 0.0662], ["C", 0.5, 0.1667, 0.0662], ["C", 0.6667, 0.5, 0.0662], ["C", 0.8333, 0.8333, 0.0662], ["C", 0.6667, 1.0, 0.0662], ["C", 0.8333, 0.3333, 0.0662], ["C", 0.0, 0.6667, 0.0662], ["C", 0.0, 0.1667, 0.0662], ["Si", 0.1667, 0.5, 0.106], ["Si", 0.3333, 0.8333, 0.106], ["Si", 0.1667, 1.0, 0.106], ["Si", 0.3333, 0.3333, 0.106], ["Si", 0.5, 0.6667, 0.106], ["Si", 0.5, 0.1667, 0.106], ["Si", 0.6667, 0.5, 0.106], ["Si", 0.8333, 0.8333, 0.106], ["Si", 0.6667, 1.0, 0.106], ["Si", 0.8333, 0.3333, 0.106], ["Si", 0.0, 0.6667, 0.106], ["Si", 0.0, 0.1667, 0.106], ["C", 0.1667, 0.6667, 0.1193], ["C", 0.3333, 0.0, 0.1193], ["C", 0.1667, 0.1667, 0.1193], ["C", 0.3333, 0.5, 0.1193], ["C", 0.5, 0.8333, 0.1193], ["C", 0.5, 0.3333, 0.1193], ["C", 0.6667, 0.6667, 0.1193], ["C", 0.8333, 0.0, 0.1193], ["C", 0.6667, 0.1667, 0.1193], ["C", 0.8333, 0.5, 0.1193], ["C", 0.0, 0.8333, 0.1193], ["C", 0.0, 0.3333, 0.1193], ["Si", 0.1667, 0.6667, 0.159], ["Si", 0.3333, 0.0, 0.159], ["Si", 0.1667, 0.1667, 0.159], ["Si", 0.3333, 0.5, 0.159], ["Si", 0.5, 0.8333, 0.159], ["Si", 0.5, 0.3333, 0.159], ["Si", 0.6667, 0.6667, 0.159], ["Si", 0.8333, 0.0, 0.159], ["Si", 0.6667, 0.1667, 0.159], ["Si", 0.8333, 0.5, 0.159], ["Si", 0.0, 0.8333, 0.159], ["Si", 0.0, 0.3333, 0.159], ["C", 1.0, 0.5, 0.1722], ["C", 0.1667, 0.8333, 0.1722], ["C", 0.0, 0.0, 0.1722], ["C", 0.1667, 0.3333, 0.1722], ["C", 0.3333, 0.6667, 0.1722], ["C", 0.3333, 0.1667, 0.1722], ["C", 0.5, 0.5, 0.1722], ["C", 0.6667, 0.8333, 0.1722], ["C", 0.5, 1.0, 0.1722], ["C", 0.6667, 0.3333, 0.1722], ["C", 0.8333, 0.6667, 0.1722], ["C", 0.8333, 0.1667, 0.1722], ["Si", 1.0, 0.5, 0.212], ["Si", 0.1667, 0.8333, 0.212], ["Si", 0.0, 0.0, 0.212], ["Si", 0.1667, 0.3333, 0.212], ["Si", 0.3333, 0.6667, 0.212], ["Si", 0.3333, 0.1667, 0.212], ["Si", 0.5, 0.5, 0.212], ["Si", 0.6667, 0.8333, 0.212], ["Si", 0.5, 1.0, 0.212], ["Si", 0.6667, 0.3333, 0.212], ["Si", 0.8333, 0.6667, 0.212], ["Si", 0.8333, 0.1667, 0.212], ["C", 0.1667, 0.6667, 0.2253], ["C", 0.3333, 0.0, 0.2253], ["C", 0.1667, 0.1667, 0.2253], ["C", 0.3333, 0.5, 0.2253], ["C", 0.5, 0.8333, 0.2253], ["C", 0.5, 0.3333, 0.2253], ["C", 0.6667, 0.6667, 0.2253], ["C", 0.8333, 0.0, 0.2253], ["C", 0.6667, 0.1667, 0.2253], ["C", 0.8333, 0.5, 0.2253], ["C", 0.0, 0.8333, 0.2253], ["C", 0.0, 0.3333, 0.2253], ["H", 0.1667, 0.6667, 0.2479], ["H", 0.3333, 0.0, 0.2479], ["H", 0.1667, 0.1667, 0.2479], ["H", 0.3333, 0.5, 0.2479], ["H", 0.5, 0.8333, 0.2479], ["H", 0.5, 0.3333, 0.2479], ["H", 0.6667, 0.6667, 0.2479], ["H", 0.8333, 0.0, 0.2479], ["H", 0.6667, 0.1667, 0.2479], ["H", 0.8333, 0.5, 0.2479], ["H", 0.0, 0.8333, 0.2479], ["H", 0.0, 0.3333, 0.2479], ["B", 0.5144, 0.9532, 0.7536], ["B", 0.4897, 0.3746, 0.7521], ["B", 0.5376, 0.3795, 0.9111], ["O", 0.8268, 0.3015, 0.7675], ["O", 0.1237, 0.4477, 0.6499], ["O", 0.0563, 0.7288, 0.666], ["O", 0.9974, 0.8671, 0.6977], ["O", 0.932, 0.9696, 0.7346], ["O", 0.9409, 0.7537, 0.7428], ["O", 0.7164, 0.1834, 0.9243], ["O", 0.6154, 0.2981, 0.8382], ["O", 0.8021, 0.6524, 0.6131], ["O", 0.2364, 0.7898, 0.7014], ["B", 0.7473, 0.1648, 0.7552], ["B", 0.1958, 0.772, 0.6741], ["B", 0.899, 0.0578, 0.9054], ["B", 0.0759, 0.44, 0.9115], ["O", 0.8737, 0.1503, 0.8916], ["O", 0.8538, 0.7562, 0.6587], ["O", 0.5611, 0.2435, 0.6968], ["B", 0.8391, 0.5864, 0.8358], ["O", 0.8222, 0.1024, 0.7457], ["B", 0.7567, 0.6636, 0.6397], ["O", 0.9644, 0.7915, 0.9093], ["B", 0.265, 0.0412, 0.8065], ["O", 0.5051, 0.544, 0.9649], ["O", 0.6794, 0.4546, 0.9092], ["O", 0.3814, 0.883, 0.7411], ["B", 0.3994, 0.5421, 0.7587], ["O", 0.4003, 0.1522, 0.8143], ["O", 0.2207, 0.9058, 0.8188], ["O", 0.599, 0.1021, 0.7539], ["O", 0.1478, 0.5853, 0.9235], ["O", 0.6557, 0.2989, 0.6104], ["B", 0.225, 0.4252, 0.6363], ["B", 0.8238, 0.9385, 0.9534], ["B", 0.3038, 0.1304, 0.6378], ["O", 0.1826, 0.3436, 0.612], ["O", 0.4549, 0.4432, 0.9202], ["O", 0.9302, 0.3931, 0.9075], ["O", 0.8422, 0.4823, 0.8514], ["B", 0.7301, 0.3408, 0.8562], ["O", 0.8213, 0.1753, 0.9671], ["O", 0.6946, 0.8611, 0.9673], ["O", 0.6169, 0.5882, 0.65], ["O", 0.6754, 0.8593, 0.6101], ["B", 0.9536, 0.8571, 0.7253], ["O", 0.5651, 0.8678, 0.7644], ["O", 0.1647, 0.0414, 0.6454], ["O", 0.4425, 0.2328, 0.9059], ["O", 0.1754, 0.861, 0.9658], ["B", 0.528, 0.2, 0.6695], ["B", 0.0079, 0.4539, 0.6399], ["O", 0.1973, 0.824, 0.6111], ["O", 0.5082, 0.6437, 0.7421], ["O", 0.3939, 0.4149, 0.7632], ["O", 0.3574, 0.4769, 0.6489], ["O", 0.1791, 0.0613, 0.7892], ["O", 0.0128, 0.2629, 0.7882], ["O", 0.8209, 0.6996, 0.8445], ["O", 0.0281, 0.5248, 0.9661], ["O", 0.7406, 0.9832, 0.6527], ["B", 0.1296, 0.5565, 0.8451], ["O", 0.3417, 0.1702, 0.6105], ["O", 0.1812, 0.0029, 0.9259], ["O", 0.4387, 0.0011, 0.9044], ["O", 0.8004, 0.9664, 0.926], ["O", 0.8061, 0.1244, 0.6107], ["Dy", 0.8537, 0.5416, 0.7589], ["B", 0.2232, 0.9904, 0.9525], ["B", 0.5976, 0.1681, 0.6241], ["Dy", 0.9842, 0.0503, 0.7789], ["O", 0.2395, 0.7222, 0.7938], ["O", 0.2932, 0.6561, 0.9657], ["B", 0.4949, 0.5723, 0.9364], ["O", 0.4189, 0.2484, 0.7364], ["B", 0.1626, 0.5891, 0.9521], ["O", 0.9937, 0.103, 0.6576], ["O", 0.0468, 0.5015, 0.7769], ["O", 0.8646, 0.6197, 0.8063], ["O", 0.615, 0.1723, 0.6528], ["O", 0.3029, 0.1263, 0.9652], ["O", 0.7327, 0.2501, 0.8754], ["O", 0.324, 0.6884, 0.6109], ["O", 0.9587, 0.989, 0.9653], ["O", 0.0214, 0.0444, 0.9022], ["O", 0.1194, 0.4395, 0.8497], ["B", 0.27, 0.7658, 0.6251], ["O", 0.5053, 0.9958, 0.9661], ["B", 0.4402, 0.1119, 0.8913], ["B", 0.0459, 0.0504, 0.6378], ["O", 0.1441, 0.3678, 0.9085], ["B", 0.5857, 0.7904, 0.7428], ["B", 0.4752, 0.1834, 0.8389], ["O", 0.1453, 0.6849, 0.8406], ["B", 0.8591, 0.0518, 0.6702], ["O", 0.901, 0.4299, 0.66], ["B", 0.4455, 0.181, 0.7157], ["B", 0.8982, 0.4488, 0.687], ["B", 0.7429, 0.9895, 0.6244], ["B", 0.8141, 0.0003, 0.7234], ["O", 0.8545, 0.8529, 0.8024], ["O", 0.4031, 0.1861, 0.6586], ["O", 0.7016, 0.3168, 0.9644], ["O", 0.6317, 0.4462, 0.7564], ["B", 0.4881, 0.5173, 0.6362], ["O", 0.8333, 0.653, 0.9651], ["O", 0.5076, 0.6906, 0.9255], ["Dy", 0.8866, 0.579, 0.9272], ["O", 0.2911, 0.5621, 0.7689], ["Dy", 0.548, 0.9155, 0.9282], ["Dy", 0.2318, 0.2512, 0.9267], ["B", 0.9701, 0.7832, 0.6749], ["B", 0.3227, 0.9075, 0.7178], ["B", 0.1972, 0.5945, 0.7802], ["O", 0.8516, 0.0759, 0.6974], ["O", 0.5178, 0.0351, 0.6107], ["B", 0.0453, 0.9305, 0.9119], ["O", 0.9924, 0.4881, 0.6131], ["O", 0.6816, 0.8631, 0.722], ["B", 0.8464, 0.7446, 0.8161], ["O", 0.3454, 0.0384, 0.7099], ["O", 0.2895, 0.7798, 0.6535], ["O", 0.9872, 0.0073, 0.6115], ["O", 0.8906, 0.4705, 0.7122], ["O", 0.1786, 0.3223, 0.9652], ["B", 0.8153, 0.245, 0.8986], ["B", 0.2023, 0.774, 0.8167], ["B", 0.7425, 0.2237, 0.9518], ["O", 0.4134, 0.1087, 0.8629], ["O", 0.4902, 0.4861, 0.6087], ["B", 0.9687, 0.3472, 0.7781]]}, "definitions": "The barrier for holes is the channel's valence edge less the insulator's, and that for electrons is the insulator's conduction edge less the channel's. By our own rule, the glass's valence edge passes over one filled level for every 20 anions, which in oxides usually puts it 0.2 to 0.7 eV under the highest, and with nitrogen can put it further. Its conduction edge passes over up to as many empty levels that are spread over fewer than ten atoms.", "run_times": ["r²SCAN and HSE06 on the channel's crystal in our DFT code (8 atoms): 8 s on 16 vCPUs (Intel Xeon).", "melt, quench and vibrations of the glass with PET-MAD, 6 runs (125 atoms): 2,662 to 3,366 s each on 4 vCPUs (AMD EPYC).", "r²SCAN relaxation of the glass in our DFT code, 6 runs (125 atoms): 590 to 1,026 s each on 16 vCPUs (Intel Xeon).", "levels of the glass in our DFT code, once with HSE06 and twice with dielectric-dependent PBE0, 6 runs (125 atoms): 305 to 611 s each on 16 vCPUs (Intel Xeon).", "melt and quench of the insulator on the channel with PET-MAD, 10 runs (300 atoms): 1,285 to 2,053 s each on 16 vCPUs (AMD EPYC).", "r²SCAN relaxation of the stack in our DFT code, 10 runs (396 atoms): 357 to 697 s each on 16 vCPUs (Intel Xeon)."]}